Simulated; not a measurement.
{"formula": "PdCuZn6", "space_group": "R-3m", "property": "optical response and colour of a metal", "method": {"name": "r²SCAN", "program": "dft", "known_error": "In our tests on 21 metals, its reflectance near 633 nm missed the measured one by 4 percentage points in the median, but by 19 to 28 in copper, TiN and AuAl₂, and in an earlier test by 38 in VN."}, "notes": ["The spectrum is that of independent particles, without local fields or spin–orbit coupling. The free electrons' damping isn't calculated, but taken as 0.1 eV. The transitions between bands are smeared by 0.1 eV, and their lifetimes, which would smooth peaks and dips, are left out.", "A reflectance is a flat surface's at normal incidence, and the colour is that of its mirror reflection in daylight. They and ε are means over polarisations. The film is free-standing and has that mean ε, and the sunlight is AM1.5G. The sphere is far smaller than the wavelength, and a value for a range is a mean over photon energy. The dip is the lowest clear local minimum from 390 to 750 nm, and its place is only rough.", "The lowest plasmon is taken as the first energy at which ε₁ rises through zero with an ε₂ under 2, or under 5 if that zero is sharp. The strongest peak of energy loss can lie far higher. Over 8 eV ε₁ often grazes zero, so the plasmon can be many eV wide, and another zero could have counted. Its energy hasn't been tested against measurement."], "structure": {"cell": {"a": 4.244, "c": 20.835}, "sites": [["Pd", "3a", 0, 0, 0], ["Cu", "3b", 0, 0, 0.5], ["Zn", "6c", 0, 0, 0.1272], ["Zn", "6c", 0, 0, 0.2512], ["Zn", "6c", 0, 0, 0.3776]], "relaxed_in": "r²SCAN", "starting_structure": "a calculated one from the Alexandria database"}, "values": {"unscreened_plasma_energy_of_free_electrons_eV": 8.87, "least_unscreened_plasma_energy_over_polarisations_eV": 8.59, "polarisation_of_plasmon_and_onset": "none, as they are those of the mean ε", "lowest_plasmon_eV": 12.78, "interband_onset_eV": null, "reflectance_percent": {"450 nm": 60, "550 nm": 59, "633 nm": 55, "650 nm": 54}, "permittivity_at_633_nm": {"ε1": -3.6, "ε2": 16}, "dip_in_reflectance": {"wavelength_nm": 660, "reflectance_percent": 54}, "interband_ε2": {"0.5 eV": 18, "0.75 eV": 11, "1 eV": 4.7, "1.25 eV": 4.3, "1.5 eV": 5.1, "2 eV": 16, "3 eV": 14, "5 eV": 5.3}, "plasmonic_quality_−ε1/ε2_at_633_nm": 0.23, "colour_CIELAB": {"L*": 81, "a*": -2, "b*": -2, "C*": 3}, "sunlight_absorbed_by_an_opaque_piece_percent": 25, "daylight_through_a_10_nm_film_percent": 23, "width_of_hyperbolic_range_eV": 0.0, "absorption_of_a_small_sphere_in_water_um2_per_um3": {"400 to 700 nm": 16, "700 to 1350 nm": 3.7}, "mean_interband_ε2_from_800_to_2500_nm": 7.2}, "ground_state": {"method": "r²SCAN", "program": "dft", "energy_above_hull_meV_per_atom": 65, "magnetic_order": "none"}, "notes_on_the_results": {"notes": ["The free electrons' plasma energy is 8.87 eV (9.0 across c and 8.6 along c). With the transitions between bands, the lowest plasmon lies at 12.78 eV, where the mean ε₁ rises through zero and ε₂, with the free electrons' part, is 1.1.", "Up to 8 eV, the mean ε₂ of the transitions between bands has a local peak of 18 at 2.3 eV. It is already over 1 at 0.3 eV, the lowest energy that is looked at, so no onset is given. A clear window, in which it stays under 1 just above the plasmon, is looked for only where the plasmon lies under 5 eV.", "At 633 nm, by axis, ε is −6.1 + 16i across c and 1.4 + 14i along c. Depending on the polarisation, it reflects 59% across c and 47% along c, a contrast of 12 points.", "Between 0.5 and 5 eV, a small sphere of it in water absorbs with its most prominent peak at 1.79 eV, where its cross-section for each volume is 19 μm² per μm³ and ε is −4.5 + 6.3i for the polarisation that absorbs most. By 5 eV that cross-section has risen further, to 99. The sphere's plasmon needs ε₁ near −3.5 and a small ε₂.", "From 1.89 eV to 2.07 eV, ε₁ is negative for one polarisation and positive for another. But to count as hyperbolic it has to be larger in size than ε₂ in both, and no such range is 0.05 eV wide. Within that stretch it comes nearest at 1.96 eV, where ε is −6.1 + 16i across c and 1.4 + 14i along c."]}, "run_times": {"this_property": ["r²SCAN single point with independent-particle optics (8 atoms, 500 k-points, 96 bands, k·p interpolation between the k-points): 2.2 min on 4 vCPUs (Intel Xeon)."]}}